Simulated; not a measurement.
{"formula": "EuSi7N10", "space_group": "Pc", "property": "relaxed structure and formation energy", "method": {"name": "r²SCAN", "program": "dft", "known_error": "On compounds other than oxides and halides in our tests, it missed measured formation enthalpies by 0.06 eV per atom and volumes by 1.6% on average. Its competing phases and elements may have used any of our builds. Put on one zero, their energies agreed within 0.13 meV per atom in nine of ten, but about one magnetic run in fifty ended in another state."}, "notes": ["A learned potential took the relaxation's first steps, and DFT finished it. No distortion of lower symmetry was looked for, except any that an order of spins or orbitals brings, so the crystal may be unstable against one.", "The hull is built from a list of measured and predicted phases of these elements, in the same method. Most of those were relaxed by a learned potential and then loosely by DFT, which in a few left the potential's cell as it was.", "A label such as Si1 counts that element's sites, in the structure's order.", "Our list of phases has no other structure of this formula, so none was compared.", "r²SCAN can make the volume of a compound of divalent Eu 5% too small.", "r²SCAN can choose the wrong magnetic order, or give one to a crystal that really has none."], "caution": "Some of these results are doubtful; see the notes after them.", "structure": {"cell": {"a": 6.826, "b": 6.737, "c": 9.61, "beta": 106.05}, "sites": [["Eu", "2a", 0.015, 0.0415, 0.0145], ["Si", "2a", 0.1053, 0.3758, 0.3583], ["Si", "2a", 0.2896, 0.3659, 0.6754], ["Si", "2a", 0.4163, 0.0253, 0.3406], ["Si", "2a", 0.4707, 0.3707, 0.9803], ["Si", "2a", 0.6017, 0.0262, 0.6521], ["Si", "2a", 0.6586, 0.3802, 0.2843], ["Si", "2a", 0.8456, 0.3957, 0.5941], ["N", "2a", 0.0677, 0.3799, 0.535], ["N", "2a", 0.2069, 0.1552, 0.3364], ["N", "2a", 0.2514, 0.417, 0.8434], ["N", "2a", 0.3867, 0.132, 0.6911], ["N", "2a", 0.4565, 0.4616, 0.1442], ["N", "2a", 0.5076, 0.1177, 0.9963], ["N", "2a", 0.6359, 0.1297, 0.3037], ["N", "2a", 0.668, 0.4984, 0.4435], ["N", "2a", 0.7987, 0.166, 0.645], ["N", "2a", 0.8759, 0.4222, 0.2293]], "relaxed_in": "r²SCAN", "before_relaxation": {"source": "a calculated one from the Open Quantum Materials Database", "space_group": "Pc", "cell": {"a": 6.803, "b": 6.742, "c": 9.615, "beta": 106.25}, "sites": [["Eu", "2a", 0, 0.0259, 0], ["Si", "2a", 0.1061, 0.3765, 0.3574], ["Si", "2a", 0.2885, 0.3628, 0.6744], ["Si", "2a", 0.4172, 0.0256, 0.3409], ["Si", "2a", 0.4705, 0.3699, 0.9803], ["Si", "2a", 0.6056, 0.0257, 0.6528], ["Si", "2a", 0.6588, 0.38, 0.2841], ["Si", "2a", 0.8456, 0.395, 0.5945], ["N", "2a", 0.0658, 0.3763, 0.5331], ["N", "2a", 0.2069, 0.1536, 0.3399], ["N", "2a", 0.2484, 0.4125, 0.8425], ["N", "2a", 0.3865, 0.1288, 0.6894], ["N", "2a", 0.4537, 0.4604, 0.1444], ["N", "2a", 0.5149, 0.118, 0.9964], ["N", "2a", 0.6425, 0.1284, 0.3069], ["N", "2a", 0.6671, 0.4973, 0.4433], ["N", "2a", 0.8066, 0.1636, 0.6484], ["N", "2a", 0.8755, 0.4206, 0.2276]]}}, "values": {"formation_energy_eV_per_atom": -1.297, "energy_above_hull_meV_per_atom": 27, "cohesive_energy_eV_per_atom": 5.89, "band_gap_eV": 1.72, "gap_is_direct": false, "least_direct_gap_eV": 1.74, "density_g_per_cm3": 3.82, "volume_Å3_per_atom": 11.8, "magnetic_order": "ferromagnetic", "kind_of_order_is_decided_in_this_method": false, "net_moment_μB_per_formula_unit": 7.0, "dimensions_of_bonding": 3, "is_polar": true, "nearest_neighbours_Å": {"Si–N": 1.66, "Eu–N": 2.59}, "neighbours": {"Eu": "11 N at 2.59 to 3.63 Å and 6 Si at 3.32 to 3.61 Å [2 more N at 3.85 to 3.91 Å]", "Si1, Si2, Si4, Si6 and Si7": "4 N at 1.68 to 1.79 Å [SiN₄ tetrahedron, angles 103 to 117°]", "Si3 and Si5": "4 N at 1.66 to 1.78 Å and 1 Si at 2.50 Å [SiN₄, with angles of 89 to 124°]", "N1, N4 and N7": "3 Si at 1.70 to 1.79 Å and 1 Eu at 2.86 to 3.04 Å", "N2": "2 Si at 1.67 and 1.68 Å (147° apart) and 2 Eu at 2.76 and 3.10 Å", "N3, N5 and N8": "3 Si at 1.71 to 1.75 Å", "N6": "3 Si (1 at 1.72, 1 at 1.74 and 1 at 1.75 Å) and 2 Eu at 3.45 and 3.46 Å", "N9": "2 Si at 1.66 and 1.68 Å (139° apart) and 2 Eu at 2.59 and 3.55 Å", "N10": "3 Si (1 at 1.73, 1 at 1.74 and 1 at 1.76 Å) and 1 Eu at 3.58 Å"}, "lowest_mixture_of_other_formulas": [{"formula": "Si3N4", "space_group": "P6_3/m", "share_of_atoms": 0.583, "formation_energy_eV_per_atom": -1.283, "structure_is_from": "the Materials Project"}, {"formula": "Eu2Si5N8", "space_group": "Pmn2_1", "share_of_atoms": 0.417, "formation_energy_eV_per_atom": -1.382}], "energy_above_that_mixture_meV_per_atom": 27}, "notes_on_the_results": {"notes": ["The lowest orders that were compared lie within 1 meV per magnetic atom of each other, so in this method the crystal would order only below about 10 K, if at all, unless other pairs of spins couple more strongly.", "Through its 11 N, Eu shares edges with 2 Eu and 11 Si, and corners with 2 Eu and 7 Si. Through its 4 N, each Si shares edges with 0 to 3 Eu and 0 to 1 Si, and corners with 0 to 2 Eu and 5 to 8 Si (Si–N–Si 111 to 147°).", "The formation energy is relative to distorted bcc Eu (antiferromagnetic in r²SCAN), diamond Si and N₂ molecules.", "The relaxed crystal is itself among the listed phases, one built by analogy.", "The magnetic order is undecided, since the lowest states are too close to rank with confidence.", "The gap depends on the order: in r²SCAN and on the same k-points, another state, with opposed spins and no net moment, has a gap that is 0.12 eV wider.", "The band gap is indirect, from the zone-boundary point k = (0.5, 0, 0) to Γ. Both edges of the gap belong to the majority spin. The least direct gap within one spin lies at Γ. r²SCAN puts europium's filled 4f states too high, so the real gap may be much wider than r²SCAN's. Here k is in the reciprocal axes of the conventional cell."]}, "run_times": {"relaxation_and_ground_state": ["The learned potential PET-OMat, first guess at the structure, which DFT may not use (36 atoms): 17 s on 4 vCPUs (AMD EPYC).", "r²SCAN single point, 17 runs (spin-polarised): from 11 s (36 atoms, 24 k-points, light settings) to 68 s (36 atoms, 90 k-points) on 16 vCPUs, summing to 7.5 min.", "r²SCAN relaxation (36 atoms, 24 k-points, spin-polarised, 6 steps): 42 s on 16 vCPUs (Intel Xeon).", "r²SCAN single point with band energies, 2 runs (36 atoms, 90 k-points, spin-polarised): 83 s (bands at 65 k-points) and 84 s (bands at 21 k-points) on 16 vCPUs (Intel Xeon).", "Together these used 3.0 vCPU-hours."]}}